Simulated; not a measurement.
{"material": "amorphous TiO₂", "defect": "In in place of Ti", "method": "These results are calculated by density functional theory, in the hybrid HSE06 unless a key names another functional. The film is modelled by 6 periodic cells, with no surface, which were chosen from 8 for a low energy and a wide gap. First the learned potential PET-MAD-S 1.6 quenched them from the melt at about 50 K/ps, with springs to keep hot anions from pairing. r²SCAN then aged each by keeping whichever of over 100 local disturbances lowered it, and r²SCAN+rVV10 relaxed it to zero stress. Plain r²SCAN then relaxed its atoms once more. Each site is a random Ti atom of a cell. The film only relaxes about the defect, and isn't melted or annealed with it, so an impurity that was there during growth may be bonded otherwise. Our plane-wave PAW DFT code relaxed each charge at fixed volume and spin, first in r²SCAN (500 eV) from distorted starts and from the neighbouring charges' structures, and then in HSE06 (450 eV) from the best of those, at Γ. Spin–orbit coupling and zero-point motion are left out. Charged cells have Kumagai and Oba's correction, and vertical levels that of Gake et al., both in our own code, with the film's dielectric constants from perturbation theory in r²SCAN, at Γ in one to three of its cells.", "known_error": "In our tests, mostly on vacancies, H and main-group guests in oxides and nitrides, a site's thermodynamic level in HSE06 moved by 0.05 eV in VASP at the same structures (root mean square), by 0.2 in a cell four times as large, and by 0.2 with 60% more starts, which moved a mean of six sites by 0.1. Most hardly moved, and a few by 1 eV or more. Those starts moved HSE06's vertical levels by 0.4 eV, and formation energies in both HSE06 and r²SCAN by 0.2, apart from two sites in Si₃N₄. Where we compared them, HSE06's gaps of such cells lay from about 1.5 eV under measured ones (SiO₂ and AlN) to about 1 over (Nb₂O₅), so whether a level near an edge is in a real film's gap isn't settled.", "check_against_measurements": "In HSE06, eleven vertical levels in amorphous oxides were 0.9 eV from measured absorption, photoemission and detrapping energies (root mean square), which misses our bar of 0.6, though an absorption also has the attraction that these leave out. The error in a change was 1.2 eV, against 2.1 for predicting none. HSE06's thermodynamic levels in two silicate glasses failed against redox potentials in melts: under 80% of pairs were in order, and changes were worse than predicting none. A melt compensates each charge and these cells don't, and the errors follow the defect's charge, by about 1 eV for each unit.", "definitions": "A level is the Fermi level at which two relaxed charges are equal in energy, whatever barrier lies between them. A vertical level keeps the atoms of its first charge, and has no attraction between electron and hole. Each method's edges are its own highest filled and lowest empty levels of the same cell with nothing added. They can be tail states, and they and the film's own traps can lie on the miscoordinated atoms that a fast quench leaves. U is the level at which a charge gains an electron less that at which it loses one. It is given only at sites where every carrier is on or beside the defect, and the spin on the In changes in both steps with no bond between anions made or broken, so its mean needn't be the difference of the mean levels. A carrier counts as spread if under about half of it lies in a sphere of 15 atoms' volume. So small a cell can't hold a shallow, hydrogen-like state. A state with no unpaired electron is spin-restricted. Each method has its own state of each charge, which is the lowest that it found, except that one with a spread carrier has to be 0.7 eV lower to count, and one with a carrier trapped elsewhere 0.5 eV. Charges that weren't tried can be lower, as the film itself can trap further carriers. A bond is any contact within 0.45 Å of the covalent radii's sum that no third atom bridges at over 80°. Formation energies have the Fermi level at the method's own valence edge, and exchange atoms with tetragonal In and ω-Ti. They leave out what the glass itself gained, where undoing the defect shows a gain. If the In held all the change, its formal valence would be the charge plus 4. An atom's spin or share is that in its Voronoi cell.", "charges_tried": ["0", "−1", "−2", "−3"], "site": "2 of 6", "place_angstrom": [1.0, 2.9, 0.78], "bonds_of_the_Ti_that_was_there_in_r2scan": "O at 1.77, O at 1.86, O at 1.90, O at 1.93, O at 2.01 Å", "the_host_cells_atoms_by_number_of_bonds_in_r2scan": {"O": {"2": 16, "3": 46, "4": 10}, "Ti": {"5": 8, "6": 26, "7": 2}}, "structure_before_relaxing_made_from_the_r2scan_host": {"lattice_angstrom": [[10.793, -0.065, -0.27], [-0.067, 10.968, -0.284], [-0.276, -0.288, 10.715]], "positions_angstrom": {"O1": [7.68, 6.9, 1.8], "O2": [7.91, 8.21, 5.47], "O3": [10.62, 1.47, -0.19], "O4": [2.48, 8.18, 9.56], "O5": [7.06, 0.1, 5.81], "O6": [9.34, 9.24, 10.44], "O7": [0.48, 2.34, 2.52], "O8": [8.64, 2.74, 4.87], "O9": [9.69, 10.28, 5.7], "O10": [10.11, 0.92, 4.14], "O11": [2.57, 9.88, 7.36], "O12": [8.84, 8.46, 7.78], "O13": [8.07, 4.98, 10.7], "O14": [4.33, 8.24, 6.93], "O15": [4.32, 9.82, 9.29], "O16": [4.97, 2.05, 4.67], "O17": [9.86, 8.01, 3.84], "O18": [8.25, 10.81, 8.24], "O19": [2.88, 0.3, 4.16], "O20": [3.62, 3.24, 7.32], "O21": [2.43, 6.11, 8.13], "O22": [8.29, 9.58, 2.93], "O23": [10.29, 6.23, 5.7], "O24": [3.7, 8.66, 4.06], "O25": [3.19, 6.56, 1.28], "O26": [7.42, 1.4, 3.32], "O27": [0.3, 3.58, 5.52], "O28": [8.16, 3.48, 1.76], "O29": [2.38, 2.29, 10.95], "O30": [8.43, 4.74, 6.47], "O31": [6.6, 2.62, 6.76], "O32": [1.12, 6.57, 0.01], "O33": [5.7, 4.17, 8.3], "O34": [7.05, 7.51, 9.61], "O35": [1.03, 5.68, 3.93], "O36": [1.36, 1.11, 6.26], "O37": [6.39, 9.19, 7.71], "O38": [5.96, 7.65, 3.84], "O39": [5.81, 10.2, 2.46], "O40": [5.01, 2.38, 9.98], "O41": [9.69, 2.17, 7.36], "O42": [9.18, 0.67, 1.75], "O43": [7.97, 2.4, 9.58], "O44": [7.0, 10.34, -0.1], "O45": [4.77, 6.48, 9.31], "O46": [5.75, 0.61, 8.55], "O47": [2.72, 3.16, 4.46], "O48": [0.59, 8.34, 7.14], "O49": [8.39, 5.83, 3.86], "O50": [1.73, 4.38, 1.92], "O51": [5.93, 4.85, 0.42], "O52": [4.22, 0.58, 0.74], "O53": [0.42, 10.17, 2.49], "O54": [2.4, 7.18, 5.72], "O55": [1.58, -0.3, 0.36], "O56": [0.13, 0.1, 8.54], "O57": [4.55, 3.57, 2.22], "O58": [5.46, 7.79, 1.02], "O59": [10.3, 5.99, 1.4], "O60": [1.02, 9.45, 4.84], "O61": [9.71, 6.04, 8.53], "O62": [3.93, 5.65, 4.1], "O63": [3.25, 9.34, 1.69], "O64": [4.84, 5.87, 6.65], "O65": [3.21, 4.57, 9.9], "O66": [4.19, 0.79, 6.79], "O67": [9.92, 4.03, 3.16], "O68": [1.45, 7.81, 3.03], "O69": [10.62, 3.69, 10.07], "O70": [6.11, 4.32, 4.86], "O71": [7.11, 6.44, 7.26], "O72": [6.73, 1.64, 0.95], "Ti73": [6.8, 1.71, 5.08], "Ti74": [9.37, 1.26, 8.88], "Ti75": [3.12, 1.49, 5.43], "Ti76": [2.88, 6.72, -0.52], "Ti77": [0.69, 7.38, 4.84], "Ti78": [9.46, 4.66, 4.98], "Ti79": [4.55, 10.14, 7.52], "Ti80": [5.34, 11.38, 10.14], "Ti81": [0.75, 10.3, 6.89], "Ti82": [3.88, 4.9, 8.06], "Ti83": [4.17, 7.09, 5.09], "Ti84": [10.0, 9.93, 3.7], "Ti85": [7.85, 7.73, 3.62], "Ti86": [5.73, 7.37, 8.01], "Ti87": [4.15, 3.65, 0.41], "Ti88": [9.19, 2.19, 3.0], "Ti89": [4.51, 3.84, 3.96], "Ti90": [1.5, 6.31, 1.97], "Ti91": [8.02, 9.75, 6.44], "Ti92": [6.54, 4.63, 6.6], "Ti93": [3.15, 10.07, -0.01], "Ti94": [9.02, 6.75, 7.08], "Ti95": [10.62, 10.78, 0.53], "Ti96": [1.13, 3.84, 3.64], "Ti97": [7.22, 3.37, 0.14], "Ti98": [9.9, 5.3, 10.18], "Ti99": [4.94, 8.68, 2.54], "Ti100": [7.38, 0.04, 2.01], "Ti101": [5.18, 2.3, 7.91], "Ti102": [2.29, 7.95, 7.55], "Ti103": [6.54, 6.63, 0.21], "Ti104": [10.45, 1.89, 5.76], "Ti105": [2.18, 9.62, 3.31], "Ti106": [7.88, 9.18, 9.34], "Ti107": [8.73, 5.3, 2.02], "In108": [1.0, 2.9, 0.78]}}, "gap_in_hse06_ev": 4.27, "gap_in_r2scan_ev": 3.01, "levels": [{"charges": "0/−1", "above_valence_edge_in_hse06_ev": 1.21, "below_conduction_edge_in_hse06_ev": 3.06, "above_valence_edge_in_r2scan_ev": 0.57, "notes_on_hse06": ["Here the spin changes on the atoms beside the In, and hardly on the In itself."]}, {"charges": "−1/−2", "above_valence_edge_in_hse06_ev": 3.62, "below_conduction_edge_in_hse06_ev": 0.65, "above_valence_edge_in_r2scan_ev": 2.92, "notes_on_hse06": ["Here a carrier lies mainly on the film's atoms beyond the defect's first neighbours at charge −2, in a trap that the film has anyway or that the defect made."]}, {"charges": "−2/−3", "above_valence_edge_in_hse06_ev": 3.88, "below_conduction_edge_in_hse06_ev": 0.39, "above_valence_edge_in_r2scan_ev": 3.09, "notes_on_hse06": ["Here a carrier lies mainly on the film's atoms beyond the defect's first neighbours at charge −2 and −3, in a trap that the film has anyway or that the defect made."]}], "vertical_levels": [{"from_charge": "0", "to_charge": "−1", "above_valence_edge_in_hse06_ev": 2.86, "below_conduction_edge_in_hse06_ev": 1.42}], "states_in_hse06": [{"charge": "0", "unpaired_electrons": 1, "carriers": "on or beside the defect", "lowest_of_the_charges_tried_at_fermi_levels": "below 1.21 eV", "formation_energy_in_r2scan_ev": 6.72, "bonds_of_the_added_In": "O at 2.06, O at 2.06, O at 2.08, O at 2.12, O at 2.17 Å", "atoms_with_most_spin": [{"atom": "O29", "spin": 0.8, "from_the_added_atom_angstrom": 2.1, "bonds": "Ti at 2.00, In at 2.06 Å"}, {"atom": "O52", "spin": 0.14, "from_the_added_atom_angstrom": 3.7, "bonds": "Ti at 1.83, Ti at 1.87 Å"}], "other_minima": [{"uncorrected_energy_over_this_in_hse06_ev": 0.86, "unpaired_electrons": 1}], "unpaired_electrons_tried_in_either_method": [1], "starts": {"HSE06": 3, "r²SCAN": 9}, "largest_force_ev_per_angstrom": 0.035, "relaxed_positions_of_atoms_that_moved_over_0.15_angstrom": {"O3": [10.46, 1.34, -0.22], "O7": [0.46, 2.31, 2.67], "O29": [2.7, 2.26, 10.62], "O38": [6.04, 7.7, 3.7], "O40": [5.2, 2.46, 10.02], "O48": [0.58, 8.41, 7.35], "O52": [4.13, 0.75, 0.7], "O69": [10.6, 3.65, 9.84], "Ti83": [3.98, 7.08, 5.18], "Ti87": [4.42, 3.81, 0.46], "In108": [1.09, 2.77, 0.7]}}, {"charge": "−1", "unpaired_electrons": 0, "lowest_of_the_charges_tried_at_fermi_levels": "above 1.21 eV and below 3.62 eV", "formation_energy_in_r2scan_ev": 7.29, "correction_included_in_hse06_ev": -0.03, "bonds_of_the_added_In": "O at 1.98, O at 2.06, O at 2.08, O at 2.12, O at 2.19 Å", "unpaired_electrons_tried_in_either_method": [0], "starts": {"HSE06": 1, "r²SCAN": 7}, "largest_force_ev_per_angstrom": 0.038, "relaxed_positions_of_atoms_that_moved_over_0.15_angstrom": {"O3": [10.43, 1.33, -0.22], "O7": [0.42, 2.31, 2.68], "O29": [2.65, 2.28, 10.87], "O48": [0.59, 8.41, 7.36], "O55": [1.6, -0.17, 0.47], "O69": [10.54, 3.65, 9.84], "Ti83": [3.99, 7.07, 5.19]}}, {"charge": "−2", "unpaired_electrons": 1, "carriers": "some trapped elsewhere in the film", "lowest_of_the_charges_tried_at_fermi_levels": "above 3.62 eV and below 3.88 eV", "formation_energy_in_r2scan_ev": 10.21, "correction_included_in_hse06_ev": -0.01, "bonds_of_the_added_In": "O at 1.98, O at 2.06, O at 2.08, O at 2.11, O at 2.20 Å", "atoms_with_most_spin": [{"atom": "Ti88", "spin": 0.74, "from_the_added_atom_angstrom": 3.7, "bonds": "O at 2.02, O at 2.04, O at 2.07, O at 2.07, O at 2.08, O at 2.09, O at 2.12 Å"}], "unpaired_electrons_tried_in_either_method": [1], "starts": {"HSE06": 2, "r²SCAN": 11}, "largest_force_ev_per_angstrom": 0.032, "relaxed_positions_of_atoms_that_moved_over_0.15_angstrom": {"O3": [10.43, 1.33, -0.22], "O10": [10.01, 0.8, 4.24], "O29": [2.68, 2.29, 10.84], "O40": [5.16, 2.43, 10.02], "O42": [9.2, 0.5, 1.8], "O48": [0.59, 8.42, 7.38], "O52": [4.35, 0.53, 0.84], "O55": [1.63, -0.13, 0.48], "O69": [10.55, 3.66, 9.84], "Ti83": [3.99, 7.07, 5.19], "In108": [1.07, 2.77, 0.69]}}, {"charge": "−3", "unpaired_electrons": 2, "carriers": "some trapped elsewhere in the film", "lowest_of_the_charges_tried_at_fermi_levels": "above 3.88 eV", "formation_energy_in_r2scan_ev": 13.3, "correction_included_in_hse06_ev": 0.1, "bonds_of_the_added_In": "O at 1.98, O at 2.06, O at 2.07, O at 2.10, O at 2.19 Å", "atoms_with_most_spin": [{"atom": "Ti85", "spin": 0.81, "from_the_added_atom_angstrom": 7.2, "bonds": "O at 1.94, O at 2.03, O at 2.06, O at 2.06, O at 2.08, O at 2.09 Å"}, {"atom": "Ti88", "spin": 0.75, "from_the_added_atom_angstrom": 3.7, "bonds": "O at 2.01, O at 2.03, O at 2.05, O at 2.08, O at 2.08, O at 2.09, O at 2.13 Å"}], "other_minima": [{"uncorrected_energy_over_this_in_hse06_ev": 0.27, "unpaired_electrons": 0}], "unpaired_electrons_tried_in_either_method": [0, 2], "starts": {"HSE06": 2, "r²SCAN": 21}, "largest_force_ev_per_angstrom": 0.03, "relaxed_positions_of_atoms_that_moved_over_0.15_angstrom": {"O2": [7.75, 8.31, 5.46], "O3": [10.47, 1.34, -0.23], "O10": [10.0, 0.81, 4.22], "O15": [4.23, 9.94, 9.26], "O29": [2.69, 2.28, 10.82], "O38": [5.77, 7.53, 3.91], "O48": [0.6, 8.4, 7.3], "O52": [4.37, 0.51, 0.84], "O55": [1.63, -0.14, 0.48], "O69": [10.57, 3.65, 9.85], "In108": [1.09, 2.77, 0.7]}}]}